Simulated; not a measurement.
{"formula": "ZrS2", "space_group": "P6_3mc", "property": "phonon spectrum", "method": {"name": "harmonic phonons by finite displacements in r²SCAN+rVV10", "program": "The DFT code for the forces and phonopy 4.13 for the interpolation, with our own scripts for the force constants and sums", "known_error": "In our tests of r²SCAN on insulators without moments, the highest optical frequency at Γ, without any longitudinal shift, was typically 1.3% from the measured one (91 crystals) and the entropy at 298 K 1.2% (62), with nine in ten within about 6 and 4%, but one soft polar mode was 30% too low."}, "notes": ["The force constants are from frozen waves at 4 distinct wavevectors, on a superlattice that is at least 7 Å across.", "The LO–TO splitting is from Born charges and ε∞ found by perturbation theory with r²SCAN.", "The sums over the modes are given whether or not the crystal survives to each temperature, and leave out anharmonicity and thermal expansion.", "An instability between the calculated wavevectors could be missed, as could a weak one to a uniform strain.", "The Debye temperature is that of a Debye spectrum with the same mean frequency, and can lie far from the usual one, which rests on the sound waves.", "The dispersion's lines are in the reciprocal axes of the conventional cell, and run from Γ up to the wave that doubles the primitive cell. A point with * is interpolated, which is least sure for the lowest branches, and can make a real mode imaginary. At ζ = 0 the longitudinal modes have their shift for that direction. On a superlattice under 10 Å across, a low mode with * can be off by half or more, as one was in our test of HfVGe.", "The remaining notes are on the crystal's structure and ground state.", "The gap in r²SCAN+rVV10 is typically 20 to 30% too narrow, by our tests."], "caution": "Some of these results are doubtful; see the notes after them.", "structure": {"cell": {"a": 3.677, "c": 11.854}, "sites": [["Zr", "2b", "1/3", "2/3", 0], ["S", "2a", 0, 0, 0.1216], ["S", "2b", "1/3", "2/3", 0.3785]], "relaxed_in": "r²SCAN+rVV10", "starting_structure": "a calculated one from the Open Quantum Materials Database"}, "values": {"has_imaginary_modes": false, "highest_frequency_cm-1": 352, "optical_frequencies_at_gamma_cm-1": [24, 24, 56, 163, 163, 165, 165, 253, 253, 255, 255, 315, 322, 328, 352], "frequencies_at_zone_boundary_cm-1": {"A": [17, 17, 17, 17, 39, 39, 164, 164, 164, 164, 254, 254, 254, 254, 318, 318, 351, 351], "M": [64, 64, 107, 107, 185, 187, 201, 203, 241, 244, 261, 262, 273, 278, 321, 327, 327, 328], "L": [64, 64, 107, 107, 186, 186, 202, 202, 242, 242, 262, 262, 275, 275, 325, 325, 327, 327]}, "dispersion_cm-1": {"(ζ, 0, 0)": {"ζ = 0": [0, 0, 0, 24, 24, 56, 163, 165, 165, 253, 253, 255, 255, 315, 322, 328, 343, 352], "ζ = 1/8*": [40, 60, 62, 66, 93, 94, 170, 173, 242, 247, 249, 264, 269, 310, 317, 320, 336, 346], "ζ = 1/4*": [66, 80, 92, 95, 156, 162, 194, 198, 232, 234, 261, 277, 291, 302, 305, 310, 319, 345], "ζ = 3/8*": [69, 76, 103, 105, 182, 187, 207, 209, 230, 233, 260, 269, 279, 284, 308, 312, 330, 340], "ζ = 1/2": [64, 64, 107, 107, 185, 187, 201, 203, 241, 244, 261, 262, 273, 278, 321, 327, 327, 328]}, "(ζ, ζ, 0)": {"ζ = 0": [0, 0, 0, 24, 24, 56, 163, 165, 165, 253, 253, 255, 255, 315, 322, 328, 343, 352], "ζ = 1/6*": [65, 75, 108, 111, 165, 171, 204, 207, 228, 230, 268, 275, 301, 301, 306, 307, 312, 331], "ζ = 1/4*": [60, 62, 135, 136, 175, 181, 230, 232, 235, 236, 261, 262, 295, 297, 300, 301, 308, 314], "ζ = 1/3*": [56, 56, 160, 162, 162, 163, 249, 250, 250, 251, 254, 254, 275, 275, 303, 304, 304, 305], "ζ = 1/2": [64, 64, 107, 107, 185, 187, 201, 203, 241, 244, 261, 262, 273, 278, 321, 327, 327, 328]}, "(0, 0, ζ)": {"ζ = 0": [0, 0, 0, 24, 24, 56, 163, 163, 165, 165, 253, 253, 255, 255, 315, 322, 349, 352], "ζ = 1/8*": [5, 5, 11, 23, 23, 54, 163, 163, 165, 165, 253, 253, 255, 255, 315, 322, 349, 352], "ζ = 1/4*": [9, 9, 21, 22, 22, 51, 163, 163, 165, 165, 253, 253, 255, 255, 316, 321, 350, 352], "ζ = 3/8*": [13, 13, 20, 20, 30, 46, 164, 164, 165, 165, 254, 254, 254, 254, 317, 320, 350, 351], "ζ = 1/2": [17, 17, 17, 17, 39, 39, 164, 164, 164, 164, 254, 254, 254, 254, 318, 318, 351, 351]}}, "density_of_states": {"bin_width_cm-1": 20, "percent_of_modes": [0, 0, 3, 10, 2, 5, 3, 2, 6, 5, 6, 9, 7, 12, 7, 16, 7, 1]}, "mean_frequency_cm-1": 219, "mean_frequency_by_element_cm-1": {"Zr": 153, "S": 252}, "debye_temperature_of_the_mean_frequency_K": 420, "widest_gap_cm-1": 0, "zero_point_energy_meV_per_atom": 40.7, "vibrational_free_energy_meV_per_atom": {"50 K": 40, "100 K": 38, "200 K": 23, "298 K": -1, "600 K": -116, "1000 K": -328}, "vibrational_entropy_J_per_K_mol_atoms": {"50 K": 2.4, "100 K": 8.0, "200 K": 19.3, "298 K": 27.8, "600 K": 44.3, "1000 K": 56.8}, "isochoric_heat_capacity_J_per_K_mol_atoms": {"50 K": 4.6, "100 K": 12.1, "200 K": 20.0, "298 K": 22.5, "600 K": 24.3, "1000 K": 24.7}, "isochoric_specific_heat_at_298_K_J_per_g_K": 0.434, "mean_on_site_force_constant_N_per_m": {"Zr": 170, "S": 127}, "rms_displacement_along_one_axis_at_298_K_Å": {"Zr": 0.096, "S": 0.086}, "rms_displacement_along_one_axis_at_0_K_Å": {"Zr": 0.041, "S": 0.049}, "rms_displacement_by_axis_at_298_K_Å": {"Zr": {"c": 0.126, "perpendicular to c": 0.076}, "S": {"c": 0.089, "perpendicular to c": 0.084}}}, "measured": ["Measured on ZrS2 (P-3m1): heat capacity 22.9 J/(K·mol of atoms) (298 K).", "Measured on ZrS2 (P-3m1): heat capacity 68.8 J/(mol K), or 22.9 J/(K·mol of atoms) (298 K).", "Measured on ZrS2 (1T trigonal, P-3m1): highest zone-centre phonon 334 cm⁻¹ (300 K, micro-Raman spectroscopy).", "Measured on ZrS2 (P-3m1): highest zone-centre phonon 335 cm⁻¹ (Raman at room temperature).", "Measured on ZrS2 (P-3m1): standard entropy 18.7 cal/(mol K), or 26.1 J/(K·mol of atoms) (298 K).", "Measured on ZrS2 (P-3m1): standard entropy 18.7 cal/(mol K) (298 K)."], "ground_state": {"method": "r²SCAN+rVV10", "program": "dft", "energy_above_hull_meV_per_atom": 0, "magnetic_order": "none"}, "notes_on_the_results": {"notes": ["The optical frequencies at Γ are without the shift of the longitudinal modes, which takes none above the highest.", "The zone's boundary is listed only where a wave doubles the cell. The softest mode there has 60% of its kinetic energy on Zr and 40% on S, and moves the atoms mostly perpendicular to c.", "The spectrum has no gap wider than 6 cm⁻¹.", "The displacements are rough, since they rest on long waves that slide layers, chains or molecules past one another."]}, "run_times": {"this_property": ["r²SCAN+rVV10 single point (6 atoms, 400 k-points): 11 s on 4 vCPUs (AMD EPYC).", "r²SCAN+rVV10 single point, 22 runs: from 8 s (6 atoms, 400 k-points) to 19 s (12 atoms, 200 k-points) on 16 vCPUs (AMD EPYC), summing to 5.5 min.", "r²SCAN DFPT permittivity and Born charges with their ground state (6 atoms, 192 k-points, 576-point k-mesh for the density and further k-points of its own for the field's response): 50 s on 4 vCPUs (AMD EPYC).", "phonopy, phonon spectrum and thermal properties from given force constants (6 atoms): 2 s on 4 vCPUs (AMD EPYC).", "phonopy, phonon density of states from given force constants (6 atoms): 1 s on 4 vCPUs (AMD EPYC).", "phonopy, phonon dispersion from given force constants (6 atoms): 1 s on 4 vCPUs (AMD EPYC).", "Together these used 93 vCPU-minutes."]}}